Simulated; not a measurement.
{"formula": "Cd2ZnSe2S", "space_group": "Cmc2_1", "property": "spin–orbit splittings at the band edges", "method": {"name": "r²SCAN with spin–orbit coupling", "program": "dft", "known_error": "In our tests on 11 semiconductors with no atom heavier than tellurium, r²SCAN's split-off energies were typically 5% under the measured ones (in Carrier and Wei, arXiv:cond-mat/0403409), while its gaps are usually too narrow, and its spin splittings have had only one test against measurement (Sakano et al., arXiv:1205.3005)."}, "notes": ["The bands, and so the gap, were made self-consistent with spin–orbit coupling, with no atom moved.", "The remaining notes are on the crystal's structure and ground state.", "The gap in r²SCAN+rVV10 is typically 20 to 30% too narrow, by our tests."], "values": {"r²SCAN_gap_without_the_coupling_eV": 1.52, "r²SCAN_gap_with_the_coupling_eV": 1.46, "valence_top_at": "Γ", "conduction_bottom_at": "Γ", "valence_split_off_energy_eV": 0.26, "valence_spin_splitting_meV": 0, "valence_spin_splitting_coefficient_α_eV_Å": "under 0.05", "conduction_spin_splitting_meV": 0, "conduction_spin_splitting_coefficient_α_eV_Å": "under 0.05"}, "structure": {"cell": {"a": 12.505, "b": 7.166, "c": 6.708}, "sites": [["Cd", "8b", 0.1588, 0.1754, 0], ["Zn", "4a", 0, 0.3515, 0.4833], ["Se", "8b", 0.1557, 0.1793, 0.6059], ["S", "4a", 0, 0.3563, 0.1348]], "relaxed_in": "r²SCAN+rVV10", "starting_structure": "a calculated one from the Alexandria database"}, "ground_state": {"method": "r²SCAN+rVV10", "program": "dft", "energy_above_hull_meV_per_atom": 22, "magnetic_order": "none"}, "notes_on_the_results": {"notes": ["Without the coupling, the valence edge at Γ has three levels within 125 meV. With it, the second pair of levels there lies 65 meV lower than the first, and the third 313 meV lower. That fits one threefold level which the crystal field has split, with a split-off energy of 264 meV, though the levels' orbitals weren't examined.", "Without the coupling, the conduction edge isn't a threefold level that lies clear of the other bands, so it gets no split-off energy.", "Spins at the valence edge: the band's two branches lie within 1 meV of each other. Near Γ they have no splitting that is linear in k, or one with a coefficient under 0.05 eV Å.", "Spins at the conduction edge: the band's two branches lie within 1 meV of each other. Near Γ they have no splitting that is linear in k, or one with a coefficient under 0.05 eV Å."]}, "run_times": {"this_property": ["r²SCAN single point, 2 runs (12 atoms): 9 s (36 k-points) and 20 s (128 k-points) on 4 vCPUs (AMD EPYC).", "r²SCAN single point with band energies, 3 runs (12 atoms, 36 k-points): from 10 s (bands at 4 k-points) to 27 s (bands at 57 k-points) on 4 vCPUs (AMD EPYC), summing to 47 s.", "r²SCAN+SOC single point with band energies (12 atoms, 36 k-points, with a search for the band edges over many further k-points): 75 s on 16 vCPUs (AMD EPYC).", "Together these used 25 vCPU-minutes."]}}